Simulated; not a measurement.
{"formula": "AgSbOS", "space_group": "Pbcm", "property": "refractive index and optical absorption", "method": {"name": "r²SCAN by independent particles, moved to HSE06's gap, without excitons, local fields, phonons or spin–orbit coupling", "program": "dft", "known_error": "In our tests on 54 crystals with direct gaps over 1.2 eV, it missed the refractive index measured below the gap by 3% on average, while Abbe numbers were about a quarter too high, and absorption near the edge was often only half the measured."}, "notes": ["If p, d or f levels of Sb form a band edge, spin–orbit coupling mixes them, which can brighten a weak or forbidden transition, though not one that parity forbids, and can shrink the spread between polarisations.", "The onsets share the error of HSE06's gap. In our tests on 80 compounds of Cu or Ag, HSE06 missed the measured gap by 0.35 eV on average, and was usually too narrow.", "Coordinates of k are in the reciprocal axes of the conventional cell.", "The remaining notes are on the crystal's structure and ground state.", "r²SCAN puts Cu's and Ag's filled d levels too high, so such a compound's gap is typically 0.6 to 1.1 eV too narrow, and can close."], "values": {"refractive_index_at_long_wavelengths": 2.77, "electronic_permittivity": 7.66, "refractive_index_at_589_nm": 3.11, "refractive_index_at_589_nm_by_polarisation": {"along a": 3.0, "along b": 2.97, "along c": 3.37}, "birefringence_at_long_wavelengths": 0.239, "birefringence_at_589_nm": 0.401, "abbe_number": null, "onset_of_direct_absorption_at_1_per_μm_eV": 2.41, "onset_above_band_gap_eV": 0.15, "onset_of_direct_absorption_at_10_per_μm_eV": 2.6, "direct_absorption_at_589_nm_per_μm": 0, "efficiency_of_an_ideal_solar_cell_0.5_μm_thick_by_direct_absorption_percent": 14.2}, "structure": {"cell": {"a": 9.88, "b": 5.742, "c": 10.704}, "sites": [["Ag", "8e", 0.0287, 0.1197, 0.1164], ["Sb", "4c", 0.4006, 0.25, 0], ["Sb", "4d", 0.3355, 0.818, 0.25], ["O", "8e", 0.4686, 0.5618, 0.6123], ["S", "4c", 0.8254, 0.25, 0], ["S", "4d", 0.2293, 0.2035, 0.25]], "relaxed_in": "r²SCAN", "starting_structure": "a calculated one from the Open Quantum Materials Database"}, "ground_state": {"method": "r²SCAN", "program": "dft", "energy_above_hull_meV_per_atom": 47, "magnetic_order": "none"}, "notes_on_the_results": {"notes": ["Every transition is moved up by 0.53 eV, which makes the least direct gap 2.30 eV, as in HSE06. The band gap in HSE06 is 2.26 eV, and without phonons nothing is absorbed between the two.", "The transition across r²SCAN's least direct gap, at a point near k = (0.48, 0.1, 0), is weak: its Kane energy 2|p|²/m is 0.14 eV, as a mean over polarisations (0.42 along a, 0.00 along b and 0.00 along c). The first transition at that point whose mean Kane energy is 1 eV or more lies 0.74 eV higher.", "Some polarisation reaches 1 per μm at 2.33 eV, and at 2.50 eV all of them do, a spread of 0.17 eV. By axis, it is first reached at 2.33 eV along a, 2.50 eV along b and 2.42 eV along c.", "Up to 9 eV, the mean ε₂, smoothed by 0.1 eV, has a peak of 11 at 4.7 eV.", "The mean index rises by 0.4918 from 656 to 486 nm, for an Abbe number of 4.3, which doesn't count, since the crystal absorbs at or near those wavelengths.", "Sunlight (AM1.5G) offers 9.6 mA/cm² above the band gap of 2.26 eV, of which a film 500 nm thick on a mirror, with no reflection at its front, absorbs 7.9. With only the radiative loss of a perfect absorber with that gap, a film's efficiency would be 14.2%."]}, "run_times": {"this_property": ["HSE06 single point with band energies (32 atoms, 16 k-points, bands at 6 k-points): 75 s on 32 vCPUs (Intel Xeon).", "r²SCAN single point with independent-particle optics (32 atoms, 45 k-points, 302 bands, k·p interpolation between the k-points): 2.1 min on 16 vCPUs (Intel Xeon).", "r²SCAN single point with independent-particle optics (32 atoms, 45 k-points, 1 k-point for the optics, 50 empty bands): 33 s on 16 vCPUs (Intel Xeon).", "Together these used 82 vCPU-minutes."]}}